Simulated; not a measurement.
{"formula": "Ba2FePtO6", "space_group": "R-3m", "property": "orbital make-up of the electronic states", "method": {"name": "r²SCAN+U (U = 2.5 eV on Fe), with Löwdin's projections of the states", "program": "our DFT code", "known_error": "In our tests on eleven compounds of Cr to Ni, VASP's U, which acts on other orbitals than our DFT code's, gave the d states 1 to 9 points more of the valence edge, in one made the lowest empty state another band's, and moved the d states' centre up by up to 0.4 eV and the anion's p down by up to 0.6 in the five where those were compared, while another choice of orbitals often changes a share by 10 to 60% of itself."}, "notes": ["Our DFT code projects the states on free atoms' orbitals, made orthogonal by Löwdin's method, and our own script averages over energy, so counts and shares are approximate.", "A shell's centre is the mean energy of the middle 80% of its filled states, over all its element's atoms, and its marks are the means around their 10% and 90% points. Its count includes its share of the bonds, so a formally empty shell has one too.", "What a shell has below the lowest energy that is counted, as in the 2s bands of N, O and F, is left out, so its count can be short.", "Energies are from the Fermi level, and states are counted down to −12 eV, or −17 for Ba 5p. A shell may have gaps between its marks, so its centre is a mean and needn't be a level. Weight in a distant band can pull a mark far out, and the centre too.", "The U lowers the filled states of the shell that it acts on and raises the empty ones, so these figures depend on its size.", "Densities of states are of both spins, and are converged to about 5%, except beside narrow peaks and in dips. Those at the Fermi level are averaged over about 0.1 eV, so beside a steep edge they take in its tail.", "The rest of the states lies in shells that aren't named, such as most elements' outer s, or in no orbital, as between the atoms. Most metals' empty p shells aren't projected on, so their neighbours' counts and shares take in part of that weight.", "The empty d shell of Ba is projected on for the shares, and not for the counts.", "The d shell of Ba is wide enough to take in part of the neighbours' states, so its weight at the Fermi level can be too high.", "These states are calculated without spin–orbit coupling, which would split Ba 5p and Pt 5d.", "The remaining notes are on the crystal's structure and ground state.", "The magnetic orders were compared without spin–orbit coupling, which is strong on Pt, and can change which is lowest.", "r²SCAN+U can choose the wrong magnetic order, or give one to a crystal that really has none."], "caution": "The crystal's structure or ground state is in some doubt; see the notes after the results.", "structure": {"cell": {"a": 5.767, "c": 28.607}, "sites": [["Ba", "6c", 0, 0, 0.1279], ["Ba", "6c", 0, 0, 0.2856], ["Fe", "6c", 0, 0, 0.4059], ["Pt", "3a", 0, 0, 0], ["Pt", "3b", 0, 0, 0.5], ["O", "18h", 0.154, 0.846, 0.4567], ["O", "18h", 0.1635, 0.8365, 0.0402]], "relaxed_in": "r²SCAN+U (U = 2.5 eV on Fe)", "starting_structure": "a calculated one from the Alexandria database"}, "values": {"filled_shells": {"Ba 5p": {"electrons_per_atom": 5.9, "centre_eV": -11.12, "lower_mark_eV": -11.4, "upper_mark_eV": -10.0}, "Fe 3d": {"electrons_per_atom": 5.7, "centre_eV": -5.74, "lower_mark_eV": -7.3, "upper_mark_eV": -1.8}, "Pt 5d": {"electrons_per_atom": 7.4, "centre_eV": -4.48, "lower_mark_eV": -6.7, "upper_mark_eV": -0.4}, "O 2p": {"electrons_per_atom": 5.1, "centre_eV": -2.75, "lower_mark_eV": -6.1, "upper_mark_eV": -0.7}}, "states_at_the_fermi_level_per_eV_per_atom": 0.33, "mean_states_per_eV_per_atom_in_ranges_from_the_fermi_level": {"−1.5 to 0 eV": 0.72, "−0.3 to 0 eV": 0.52, "0 to 0.3 eV": 0.33, "0 to 1.5 eV": 0.066}, "shares_at_the_fermi_level_percent": {"O 2p": 59, "Pt 5d": 33, "Ba 5d": 3, "Fe 3d": 2, "the rest": 3}, "states_at_the_fermi_level_per_eV_per_atom_of_its_element": {"Ba 5d": 0.048, "Fe 3d": 0.067, "Pt 5d": 1.08, "O 2p": 0.32}}, "ground_state": {"method": "r²SCAN+U", "program": "our DFT code", "energy_above_hull_meV_per_atom": 10, "magnetic_order": "ferrimagnetic", "kind_of_order_is_decided_in_this_method": false}, "notes_on_the_results": {"notes": ["Within 1.5 eV of the Fermi level the density of states, per eV and atom and averaged over about 0.1 eV, is highest (1.03) at the lower end of that range. Within 1.5 eV of the Fermi level it is lowest (0.000) at +1.10 eV.", "The remaining notes are on the crystal's structure and ground state.", "The magnetic order is undecided, since the lowest states are too close to rank with confidence.", "In its magnetic order, a distortion shifts atoms by up to 0.03 Å, which is averaged out in the structure that is given.", "The electrons with a U may settle in several states, and this is the lowest that a search found in this cell.", "The crystal comes out as a metal with its U, which suits insulators: a U favours moments, and an order of charges or orbitals that would open a gap can be missed.", "Spin–orbit coupling takes the ground state's density of states at the Fermi level from 0.33 to 0.49 per eV per atom."]}, "run_times": {"this_property": ["Our DFT code, r²SCAN+U single point with density of states, 2 runs (20 atoms, 7×7×7 k-mesh, 14×14×14 k-mesh for the density of states, spin-polarised): 3.8 to 4.3 min each on 16 vCPUs (AMD EPYC).", "Of these, the runs added for the analysis of the shells (methods run: r²SCAN+U) used 60 vCPU-minutes.", "Of these, the runs added for the analysis of the Fermi level (methods run: r²SCAN+U) used 69 vCPU-minutes.", "A calculation may also rest on runs that weren't added for it."]}}